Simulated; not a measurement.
{"formula": "Ba3CaU2O9", "space_group": "P-3m1", "property": "magnetic ordering temperature, exchange couplings and magnons", "method": {"name": "r²SCAN+U (U = 1 eV on uranium) fit to collinear orders' energies, with a classical Monte Carlo", "program": "The DFT code and UppASD 6.0.2", "known_error": "Our tests had too few crystals with such spins to give its error."}, "notes": ["The couplings are from the energies of collinear orders, with the relaxed crystal held. 13 runs were made, in cells of up to 30 atoms. The k-meshes have 18 to 36 points.", "The Curie–Weiss temperature is much rougher than an ordering temperature, and can have the wrong sign where couplings compete.", "With the same couplings, quantum spins S would have mean-field and Curie–Weiss temperatures (S + 1)/S times as large as these classical ones.", "With a U the couplings and magnons may still be too strong. Classical spins order too low, which can hide that in the temperature.", "The remaining notes are on the crystal's structure and ground state.", "The ground state's moments on uranium are the spins alone, without the orbital moments that spin–orbit coupling brings. The real moments on uranium, and their order, may be quite different, or they may vanish.", "In our tests on UO₂, CeO₂ and CeF₃, the gap in r²SCAN+U was about 1 to 3 eV too narrow (against the measured gaps in Chen and Kaltsoyannis, J. Phys. Chem. C 126, 11426, 2022; Lukens et al., Chemical Science, 2023; and Itoh et al., Journal of Luminescence, 2009).", "With spin–orbit coupling a gap in r²SCAN+U is usually too narrow, so it needn't be nearer the real one than the gap without.", "r²SCAN+U can choose the wrong magnetic order, or give one to a crystal that really has none."], "caution": "Some of these results are doubtful; see the notes after them.", "values": {"neel_temperature_K": null}, "structure": {"cell": {"a": 6.191, "c": 7.605}, "sites": [["Ba", "1a", 0, 0, 0], ["Ba", "2d", "1/3", "2/3", 0.3518], ["Ca", "1b", 0, 0, 0.5], ["U", "2d", "1/3", "2/3", 0.8315], ["O", "3e", 0.5, 0, 0], ["O", "6i", 0.1738, 0.8262, 0.6739]], "relaxed_in": "r²SCAN+U (U = 1 eV on uranium)", "starting_structure": "a calculated one from the Alexandria database"}, "ground_state": {"method": "r²SCAN+U", "program": "dft", "energy_above_hull_meV_per_atom": 0, "magnetic_order": "antiferromagnetic"}, "notes_on_the_results": {"notes": ["Because of the f moments of U, none of the figures below is given as a value.", "They are fitted to E = −Σ J e·e over pairs of unit vectors, so a positive J favours parallel spins. There are 6 couplings, out to 8.7 Å, which take in those of longer bonds. The fit misses the energies by 0.00 meV per spin, where those energies span 7.2 meV per spin. The spins are U 1.0 μB, by the orders' net moments. Spin–orbit coupling is left out, and the functional describes the f moments of U badly, so what follows may be far from the truth.", "The chief couplings in meV, each with the first atom's number of such neighbours and how their spins lie: U–U −2.34 (3 at 4.40 Å, opposed), −0.01 (3 at 6.19 Å, opposed), 0.00 (6 at 6.19 Å, parallel), −0.02 (5 at 7.60 Å, 60% opposed), −0.03 (3 at 8.75 Å, opposed).", "All of one atom's couplings add up to: U +7.17 meV. In such a sum each counts as positive where it favours this order. In the model, parallel spins lie 7.2 meV per spin above this order, with the structure held.", "In the model this order is stable against every small turn, so no spiral, canting or other order lies lower.", "In a classical Monte Carlo (UppASD) it orders at 13 K, against 28 K in mean field. The Curie–Weiss temperature is −28 K for these classical spins.", "Magnons, by UppASD's linear spin-wave theory without anisotropy: their band is 14 meV wide, and long waves travel at 5.7 km/s in the fastest direction and 1.7 in the slowest."]}, "run_times": {"this_property": ["r²SCAN+U single point, 2 runs (15 atoms, 36 k-points, spin-polarised): 25 to 37 s each on 4 vCPUs (Intel Xeon).", "r²SCAN+U single point, 11 runs (30 atoms, spin-polarised): from 13 s to 1.8 min (both of those: 18 k-points) on 16 vCPUs, summing to 7.4 min.", "UppASD, classical Heisenberg Monte Carlo temperature scan with the model's ground state and spin waves (2 spins and 20 couplings per cell, supercells of some thousands of spins): 24 s on 16 vCPUs (AMD EPYC).", "Together these used 2.1 vCPU-hours."]}}